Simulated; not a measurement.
{"material": "Ca₀.₅Pb₀.₅SnO₃/Ba₀.₅Sr₀.₅TiO₃ on SrTiO₃(001)", "family": "junctions of perovskite oxides", "design": {"substrate": "SrTiO3", "face": "001", "first": "Ca0.5Pb0.5SnO3", "second": "Ba0.5Sr0.5TiO3"}, "junction": "Ca₀.₅Pb₀.₅SnO₃/Ba₀.₅Sr₀.₅TiO₃ on SrTiO₃(001)", "structure": "perovskite", "substrate": "SrTiO₃", "face": "(001)", "method": {"program": "dft", "version": "0.2.0 for most permittivities and relaxations of superlattices", "settings": "PAW at 520 eV. Each layer is relaxed in r²SCAN as a strained bulk crystal. Its band edges are those of a dielectric-dependent hybrid, which is PBE0 with its share of exact exchange set once to the inverse of the layer's electronic permittivity in r²SCAN. r²SCAN adds the shifts from a finer k-mesh and from spin–orbit coupling. The potentials at the atoms of an r²SCAN superlattice line up the two layers, whose middles are held while the interfaces relax, and the barriers are the mean of its two interfaces'."}, "check_against_measurements": {"summary": "The barrier for holes was compared with five measured junctions (Schafranek et al., 2011; Treske et al., 2015; Baniecki et al., 2017; Kim et al., 2019; Hoffmann et al., 2026), which are too few for a verdict. Two of the five are photoemission values that their authors think 0.3 and 0.4 eV too small, and two more junctions were left out since laboratories disagree. Its mean error was 0.58 eV in a value, more than the measured values' mean size of 0.34 eV, and 0.43 eV in a change between two junctions, which beats predicting no change (0.73 eV) only through one of the five. Two barriers calculated as 1.1 eV were measured as 0.16 and 0.30 eV, and one calculated as −0.54 eV as 0.15 eV. HSE06, which hadn't been chosen beforehand, did better on the same five, with 0.37 eV in a value and 0.16 eV in a change. The barrier for electrons did worse than predicting no change, with a mean error of 1.2 eV on six junctions, whose values were derived from valence offsets and gaps, or from tunnelling fits that their authors call underestimates (Kim et al., 2017 and 2019; Cho et al., 2021). Alloys and the gaps are unchecked.", "properties": {"barrier for holes": {"bar": "missed, with too few cases, an error in a change of 0.43 eV, against a bar of 0.35 and 0.73 for predicting no change, and an error in a value of 0.58 eV, against a bar of 0.17", "least_change_taken_as_resolved": "0.75 eV"}}, "failed": {"barrier for electrons": "an error in a change of 0.83 eV, against a bar of 0.13 and 0.27 for predicting no change"}}, "warnings": "An alloy is one small ordered cell, the interfaces are undoped, and the atoms don't vibrate. Whether a layer could be grown, or would relax its strain, separate or take another structure, is untested. Each bulk layer keeps a centre of inversion, so a ferroelectric is calculated unpolarised. The superlattice's free planes can polarise. In five junctions with a titanate, barring their moves in the plane changed the r²SCAN line-up by up to 0.05 eV. Relaxed in the DFT code's r²SCAN, eleven alloys' lattice constants lay from 0.1% below to 0.8% above the interpolated ones, so an alloy's strains can be out by that much. Two B cations in equal amounts are in rock-salt order, whose gap may be far from a random alloy's. The layers share an AO plane at one interface and a BO₂ plane at the other, and the barriers are the mean of the two. Those planes leave no charge even where the cations' valences differ, so any electron gas is left out.", "definitions": "The barrier for electrons is the second layer's conduction edge less the first's, and that for holes is the first's valence edge less the second's. Of the four methods, the last is the result, and the only one that the check against measurements speaks of. The substrate only sets the lattice in the plane. Strain is positive under tension, against a lattice that in an alloy is interpolated linearly between calculated ones.", "barriers_from_the_first_layer_into_the_second_eV": {"r²SCAN": {"electrons": -0.812, "holes": 0.576}, "HSE06": {"electrons": -0.607, "holes": 0.781}, "dielectric-dependent hybrid": {"electrons": -0.743, "holes": 0.523}, "that hybrid with spin–orbit coupling": {"electrons": -0.744, "holes": 0.53}}, "calculated_alignment": "staggered (type II)", "layers": [{"material": "Ca₀.₅Pb₀.₅SnO₃", "is_an_ordered_model_of_an_alloy": true, "strains_along_the_cell_vectors_in_the_plane_percent": [-2.68, -2.68], "principal_strains_in_the_plane_percent": [-2.68, -2.68], "strain_along_the_growth_percent": 2.73, "mean_bonds_A": {"Sn–O": 2.05}, "mean_B_O_B_angles_degrees": {"in the plane": 150.2, "across the plane": 156.4}, "electronic_permittivity_r2scan": 4.67, "share_of_exact_exchange": 0.214, "orbitals_of_the_edges_r2scan": {"valence": {"O 2s": 0.007, "O 2p": 0.673, "Sn 5p": 0.01, "Pb 6s": 0.303, "Pb 6p": 0.006}, "conduction": {"O 2s": 0.153, "O 2p": 0.256, "Sn 5s": 0.509, "Ca 4s": 0.026, "Pb 6s": 0.05}}, "gap_eV": {"r²SCAN": 2.443, "HSE06": 3.106, "dielectric-dependent hybrid": 3.533, "that hybrid with spin–orbit coupling": 3.514}, "structure_before_relaxing_A": {"symbols": ["O", "O", "O", "O", "O", "O", "O", "O", "O", "O", "O", "O", "Sn", "Sn", "Sn", "Sn", "Ca", "Pb", "Ca", "Pb"], "cell": [[5.524, 0.0, 0.0], [0.0, 5.524, 0.0], [0.0, 0.0, 8.158804]], "positions": [[1.2429, 1.5191, -0.203972], [4.0049, 1.2429, 0.203972], [1.5191, 4.2811, -0.203972], [4.2811, 4.0049, 0.203972], [0.276197, 0.0, 2.039701], [2.485803, 2.762, 2.039701], [1.2429, 1.5191, 4.283374], [4.0049, 1.2429, 3.87543], [1.5191, 4.2811, 4.283374], [4.2811, 4.0049, 3.87543], [-0.276197, 0.0, 6.119103], [3.038197, 2.762, 6.119103], [0.0, 0.0, 0.0], [2.762, 2.762, 0.0], [0.0, 0.0, 4.079402], [2.762, 2.762, 4.079402], [2.762, 0.0, 2.039701], [0.0, 2.762, 2.039701], [2.762, 0.0, 6.119103], [0.0, 2.762, 6.119103]]}, "structure_after_relaxing_A": {"symbols": ["O", "O", "O", "O", "O", "O", "O", "O", "O", "O", "O", "O", "Sn", "Sn", "Sn", "Sn", "Ca", "Pb", "Ca", "Pb"], "cell": [[5.524, 0.0, 0.0], [0.0, 5.524, 0.0], [0.0, 0.0, 8.246404]], "positions": [[1.119544, 1.637755, 7.959449], [3.819202, 1.064429, 0.355692], [1.704798, 4.459571, 7.890712], [4.404456, 3.886245, 0.286954], [0.461019, -0.030329, 2.061601], [2.415199, 2.960465, 2.061601], [1.119544, 1.637755, 4.410156], [3.819202, 1.064429, 3.76751], [1.704798, 4.459571, 4.478894], [4.404456, 3.886245, 3.836248], [5.062981, 0.030329, 6.184803], [3.108801, 2.563535, 6.184803], [-0.0, -0.0, 0.0], [2.762, 2.762, 0.0], [-0.0, -0.0, 4.123202], [2.762, 2.762, 4.123202], [2.797158, -0.202696, 2.061601], [-0.016722, 2.631169, 2.061601], [2.726842, 0.202696, 6.184803], [0.016722, 2.892831, 6.184803]]}}, {"material": "Ba₀.₅Sr₀.₅TiO₃", "is_an_ordered_model_of_an_alloy": true, "strains_along_the_cell_vectors_in_the_plane_percent": [-1.11, -1.11], "principal_strains_in_the_plane_percent": [-1.11, -1.11], "strain_along_the_growth_percent": 0.75, "mean_bonds_A": {"Ti–O": 1.965}, "mean_B_O_B_angles_degrees": {"in the plane": 178.3, "across the plane": 180.0}, "electronic_permittivity_r2scan": 5.83, "share_of_exact_exchange": 0.172, "orbitals_of_the_edges_r2scan": {"valence": {"O 2p": 0.999}, "conduction": {"Ti 3d": 1.0}}, "gap_eV": {"r²SCAN": 2.208, "HSE06": 3.28, "dielectric-dependent hybrid": 3.312, "that hybrid with spin–orbit coupling": 3.3}, "structure_before_relaxing_A": {"symbols": ["O", "O", "O", "O", "O", "O", "O", "O", "O", "O", "O", "O", "Ti", "Ti", "Ti", "Ti", "Ba", "Sr", "Ba", "Sr"], "cell": [[5.524, 0.0, 0.0], [0.0, 5.524, 0.0], [0.0, 0.0, 7.953082]], "positions": [[1.2429, 1.5191, -0.198822], [4.0049, 1.2429, 0.198822], [1.5191, 4.2811, -0.198822], [4.2811, 4.0049, 0.198822], [0.276207, 0.0, 1.98827], [2.485793, 2.762, 1.98827], [1.2429, 1.5191, 4.175363], [4.0049, 1.2429, 3.777719], [1.5191, 4.2811, 4.175363], [4.2811, 4.0049, 3.777719], [-0.276207, 0.0, 5.964811], [3.038207, 2.762, 5.964811], [0.0, 0.0, 0.0], [2.762, 2.762, 0.0], [0.0, 0.0, 3.976541], [2.762, 2.762, 3.976541], [2.762, 0.0, 1.98827], [0.0, 2.762, 1.98827], [2.762, 0.0, 5.964811], [0.0, 2.762, 5.964811]]}, "structure_after_relaxing_A": {"symbols": ["O", "O", "O", "O", "O", "O", "O", "O", "O", "O", "O", "O", "Ti", "Ti", "Ti", "Ti", "Ba", "Sr", "Ba", "Sr"], "cell": [[5.524, 0.0, 0.0], [0.0, 5.524, 0.0], [0.0, 0.0, 7.959382]], "positions": [[1.359975, 1.402015, 7.959351], [4.16397, 1.401981, 8.1e-05], [1.36003, 4.122019, 7.959301], [4.164025, 4.121985, 3.1e-05], [-1e-05, -0.000132, 1.989845], [2.761975, 2.762056, 1.989845], [1.359975, 1.402015, 3.979722], [4.16397, 1.401981, 3.97961], [1.36003, 4.122019, 3.979772], [4.164025, 4.121985, 3.97966], [5.52401, 0.000132, 5.969536], [2.762025, 2.761944, 5.969536], [0.0, -0.0, 0.0], [2.762, 2.762, 0.0], [0.0, -0.0, 3.979691], [2.762, 2.762, 3.979691], [2.761997, -3e-05, 1.989845], [3.3e-05, 2.76202, 1.989845], [2.762003, 3e-05, 5.969536], [-3.3e-05, 2.76198, 5.969536]]}}], "superlattice": {"thicknesses_A": {"Ba₀.₅Sr₀.₅TiO₃": 21.9, "Ca₀.₅Pb₀.₅SnO₃": 26.8}, "atoms_held": [1, 3, 6, 8, 11, 14, 17, 20, 23, 26, 29, 31, 34, 36, 39, 42, 45, 48, 51, 53, 56, 59, 63, 66, 70, 73, 76, 79, 82, 85, 89, 92, 95, 98, 102, 105, 108, 111, 115, 118], "structure_before_relaxing_A": {"symbols": ["O", "O", "O", "O", "O", "O", "O", "O", "O", "O", "O", "O", "O", "O", "O", "O", "O", "O", "O", "O", "O", "O", "O", "O", "O", "O", "O", "O", "O", "O", "O", "O", "O", "Ti", "Ti", "Ti", "Ti", "Ti", "Ti", "Ti", "Ti", "Ti", "Ti", "Ti", "Ba", "Ba", "Ba", "Sr", "Sr", "Sr", "Ba", "Ba", "Sr", "Sr", "Sr", "O", "O", "O", "O", "O", "O", "O", "O", "O", "O", "O", "O", "O", "O", "O", "O", "O", "O", "O", "O", "O", "O", "O", "O", "O", "O", "O", "O", "O", "O", "O", "O", "O", "O", "O", "O", "O", "O", "O", "Sn", "Sn", "Sn", "Sn", "Sn", "Sn", "Sn", "Sn", "Sn", "Sn", "Sn", "Sn", "Sn", "Ca", "Ca", "Ca", "Pb", "Pb", "Pb", "Ca", "Ca", "Ca", "Ca", "Pb", "Pb", "Pb"], "cell": [[5.524, 0.0, 0.0], [0.0, 5.524, 0.0], [0.0, 0.0, 48.689114]], "positions": [[1.359975, 1.402015, 48.689083], [1.359975, 1.402015, 7.959351], [1.359975, 1.402015, 15.918733], [4.16397, 1.401981, 7.959463], [4.16397, 1.401981, 15.918845], [1.36003, 4.122019, 48.689033], [1.36003, 4.122019, 7.959301], [1.36003, 4.122019, 15.918683], [4.164025, 4.121985, 7.959413], [4.164025, 4.121985, 15.918795], [5.52399, 5.523868, 1.989845], [5.52399, 5.523868, 9.949227], [5.52399, 5.523868, 17.908609], [2.761975, 2.762056, 1.989845], [2.761975, 2.762056, 9.949227], [2.761975, 2.762056, 17.908609], [1.359975, 1.402015, 3.979722], [1.359975, 1.402015, 11.939104], [1.359975, 1.402015, 19.898486], [4.16397, 1.401981, 3.97961], [4.16397, 1.401981, 11.938992], [4.16397, 1.401981, 19.898374], [1.36003, 4.122019, 3.979772], [1.36003, 4.122019, 11.939154], [1.36003, 4.122019, 19.898536], [4.164025, 4.121985, 3.97966], [4.164025, 4.121985, 11.939042], [4.164025, 4.121985, 19.898424], [1e-05, 0.000132, 5.969536], [1e-05, 0.000132, 13.928918], [2.762025, 2.761944, 5.969536], [2.762025, 2.761944, 13.928918], [2.762025, 2.761944, 21.8883], [0.0, 0.0, 0.0], [0.0, 0.0, 7.959382], [0.0, 0.0, 15.918764], [2.762, 2.762, 7.959382], [2.762, 2.762, 15.918764], [0.0, 0.0, 3.979691], [0.0, 0.0, 11.939073], [0.0, 0.0, 19.898455], [2.762, 2.762, 3.979691], [2.762, 2.762, 11.939073], [2.762, 2.762, 19.898455], [2.761997, 5.52397, 1.989845], [2.761997, 5.52397, 9.949227], [2.761997, 5.52397, 17.908609], [3.3e-05, 2.76202, 1.989845], [3.3e-05, 2.76202, 9.949227], [3.3e-05, 2.76202, 17.908609], [2.762003, 3e-05, 5.969536], [2.762003, 3e-05, 13.928918], [5.523967, 2.76198, 5.969536], [5.523967, 2.76198, 13.928918], [5.523967, 2.76198, 21.8883], [1.119544, 1.637755, 23.662947], [1.119544, 1.637755, 31.909351], [1.119544, 1.637755, 40.155755], [3.819202, 1.064429, 24.305594], [3.819202, 1.064429, 32.551998], [3.819202, 1.064429, 40.798402], [3.819202, 1.064429, 0.355692], [1.704798, 4.459571, 23.59421], [1.704798, 4.459571, 31.840614], [1.704798, 4.459571, 40.087018], [4.404456, 3.886245, 24.236856], [4.404456, 3.886245, 32.48326], [4.404456, 3.886245, 40.729664], [4.404456, 3.886245, 0.286954], [0.461019, 5.493671, 26.011503], [0.461019, 5.493671, 34.257907], [0.461019, 5.493671, 42.504311], [2.415199, 2.960465, 26.011503], [2.415199, 2.960465, 34.257907], [2.415199, 2.960465, 42.504311], [1.119544, 1.637755, 28.360058], [1.119544, 1.637755, 36.606462], [1.119544, 1.637755, 44.852866], [3.819202, 1.064429, 27.717412], [3.819202, 1.064429, 35.963816], [3.819202, 1.064429, 44.21022], [1.704798, 4.459571, 28.428796], [1.704798, 4.459571, 36.6752], [1.704798, 4.459571, 44.921604], [4.404456, 3.886245, 27.78615], [4.404456, 3.886245, 36.032554], [4.404456, 3.886245, 44.278958], [5.062981, 0.030329, 21.888301], [5.062981, 0.030329, 30.134705], [5.062981, 0.030329, 38.381109], [5.062981, 0.030329, 46.627513], [3.108801, 2.563535, 30.134705], [3.108801, 2.563535, 38.381109], [3.108801, 2.563535, 46.627513], [0.0, 0.0, 23.949902], [0.0, 0.0, 32.196306], [0.0, 0.0, 40.44271], [2.762, 2.762, 23.949902], [2.762, 2.762, 32.196306], [2.762, 2.762, 40.44271], [2.762, 2.762, 0.0], [0.0, 0.0, 28.073104], [0.0, 0.0, 36.319508], [0.0, 0.0, 44.565912], [2.762, 2.762, 28.073104], [2.762, 2.762, 36.319508], [2.762, 2.762, 44.565912], [2.797158, 5.321304, 26.011503], [2.797158, 5.321304, 34.257907], [2.797158, 5.321304, 42.504311], [5.507278, 2.631169, 26.011503], [5.507278, 2.631169, 34.257907], [5.507278, 2.631169, 42.504311], [2.726842, 0.202696, 21.888301], [2.726842, 0.202696, 30.134705], [2.726842, 0.202696, 38.381109], [2.726842, 0.202696, 46.627513], [0.016722, 2.892831, 30.134705], [0.016722, 2.892831, 38.381109], [0.016722, 2.892831, 46.627513]]}, "structure_after_relaxing_A": {"symbols": ["O", "O", "O", "O", "O", "O", "O", "O", "O", "O", "O", "O", "O", "O", "O", "O", "O", "O", "O", "O", "O", "O", "O", "O", "O", "O", "O", "O", "O", "O", "O", "O", "O", "Ti", "Ti", "Ti", "Ti", "Ti", "Ti", "Ti", "Ti", "Ti", "Ti", "Ti", "Ba", "Ba", "Ba", "Sr", "Sr", "Sr", "Ba", "Ba", "Sr", "Sr", "Sr", "O", "O", "O", "O", "O", "O", "O", "O", "O", "O", "O", "O", "O", "O", "O", "O", "O", "O", "O", "O", "O", "O", "O", "O", "O", "O", "O", "O", "O", "O", "O", "O", "O", "O", "O", "O", "O", "O", "O", "Sn", "Sn", "Sn", "Sn", "Sn", "Sn", "Sn", "Sn", "Sn", "Sn", "Sn", "Sn", "Sn", "Ca", "Ca", "Ca", "Pb", "Pb", "Pb", "Ca", "Ca", "Ca", "Ca", "Pb", "Pb", "Pb"], "cell": [[5.524, 0.0, 0.0], [0.0, 5.524, 0.0], [0.0, 0.0, 48.689114]], "positions": [[1.189572, 1.533633, 48.57613], [1.359975, 1.402015, 7.959351], [1.350693, 1.383954, 15.909083], [4.16397, 1.401981, 7.959463], [4.155128, 1.39409, 15.96102], [1.606969, 4.432073, 48.360662], [1.36003, 4.122019, 7.959301], [1.341378, 4.101753, 15.889952], [4.164025, 4.121985, 7.959413], [4.144096, 4.109036, 15.945578], [5.592973, 5.527084, 1.99613], [5.52399, 5.523868, 9.949227], [5.590523, 5.479669, 17.917318], [2.643786, 2.789066, 2.008892], [2.761975, 2.762056, 9.949227], [2.660539, 2.777168, 17.93033], [1.356528, 1.400422, 4.020349], [1.359975, 1.402015, 11.939104], [1.384122, 1.372205, 20.026982], [4.154119, 1.425014, 3.95189], [4.16397, 1.401981, 11.938992], [4.175018, 1.367128, 19.77253], [1.328922, 4.116932, 4.027762], [1.36003, 4.122019, 11.939154], [1.472094, 4.177386, 20.113037], [4.136493, 4.14003, 3.963662], [4.164025, 4.121985, 11.939042], [4.214629, 4.077198, 19.841127], [-0.018923, 0.007631, 5.981049], [1e-05, 0.000132, 13.928918], [2.773947, 2.762138, 5.969508], [2.762025, 2.761944, 13.928918], [3.014199, 2.563886, 21.855382], [-0.029481, 0.031572, -0.098482], [0.0, 0.0, 7.959382], [0.018429, 0.020557, 15.93397], [2.762, 2.762, 7.959382], [2.762006, 2.786629, 15.927028], [0.01511, -0.032181, 3.956078], [0.0, 0.0, 11.939073], [-0.016206, 0.081471, 19.939887], [2.760688, 2.739543, 4.004766], [2.762, 2.762, 11.939073], [2.794382, 2.831445, 19.935367], [2.75957, 5.517148, 2.004937], [2.761997, 5.52397, 9.949227], [2.765367, 5.539109, 17.920971], [-0.006179, 2.723027, 2.075537], [3.3e-05, 2.76202, 9.949227], [-0.00353, 2.784611, 17.881046], [2.762299, -0.004165, 5.976024], [2.762003, 3e-05, 13.928918], [5.522472, 2.751668, 5.987643], [5.523967, 2.76198, 13.928918], [5.556802, 2.860803, 21.791668], [1.076325, 1.68175, 23.703087], [1.119544, 1.637755, 31.909351], [1.122324, 1.639106, 40.163194], [3.806946, 1.022292, 24.252021], [3.819202, 1.064429, 32.551998], [3.818997, 1.06564, 40.796457], [4.016408, 1.183068, 0.039938], [1.72096, 4.454425, 23.514505], [1.704798, 4.459571, 31.840614], [1.705585, 4.461764, 40.084558], [4.474042, 3.814584, 24.053332], [4.404456, 3.886245, 32.48326], [4.409166, 3.885253, 40.712658], [4.424996, 3.974065, 0.117689], [0.436374, 5.445401, 25.985542], [0.461019, 5.493671, 34.257907], [0.450401, 5.475742, 42.495759], [2.450448, 2.986787, 25.978486], [2.415199, 2.960465, 34.257907], [2.437864, 2.972181, 42.497194], [1.115974, 1.646879, 28.310924], [1.119544, 1.637755, 36.606462], [1.10116, 1.666883, 44.785746], [3.81453, 1.062828, 27.702237], [3.819202, 1.064429, 35.963816], [3.821031, 1.041137, 44.234993], [1.709801, 4.469157, 28.40763], [1.704798, 4.459571, 36.6752], [1.743802, 4.479903, 44.902242], [4.416544, 3.878815, 27.796508], [4.404456, 3.886245, 36.032554], [4.450998, 3.852, 44.349193], [5.197739, 0.032515, 21.862161], [5.072696, 0.040351, 30.12693], [5.062981, 0.030329, 38.381109], [5.187094, 0.006474, 46.634539], [3.102005, 2.562463, 30.125519], [3.108801, 2.563535, 38.381109], [3.063295, 2.575529, 46.589562], [0.024121, -0.007543, 23.923919], [0.0, 0.0, 32.196306], [-0.001522, 0.001525, 40.437039], [2.765554, 2.747507, 23.912997], [2.762, 2.762, 32.196306], [2.766546, 2.765993, 40.435959], [2.778084, 2.801682, -0.061269], [-0.004022, 0.002667, 28.059519], [0.0, 0.0, 36.319508], [0.026371, -0.00471, 44.556524], [2.766588, 2.768597, 28.05584], [2.762, 2.762, 36.319508], [2.767281, 2.759487, 44.546534], [2.77935, 5.348425, 26.000179], [2.797158, 5.321304, 34.257907], [2.790345, 5.336805, 42.500151], [5.518521, 2.655009, 25.948903], [5.507278, 2.631169, 34.257907], [5.517011, 2.637688, 42.51138], [2.784669, 0.139962, 21.768975], [2.730279, 0.198727, 30.12874], [2.726842, 0.202696, 38.381109], [2.784952, 0.171943, 46.644537], [0.01711, 2.886154, 30.116983], [0.016722, 2.892831, 38.381109], [0.015602, 2.873389, 46.673783]]}}, "run_times": ["r²SCAN relaxation of a strained layer in the DFT code, 4 runs (20 atoms): 21 to 63 s each on 16 vCPUs (AMD EPYC, Intel Xeon).", "r²SCAN bands and permittivity of a strained layer in the DFT code, 2 runs (20 atoms): 67 to 145 s each on 16 vCPUs (AMD EPYC, Intel Xeon).", "r²SCAN, HSE06, dielectric-dependent hybrid and spin–orbit levels of a strained layer in the DFT code, 2 runs (20 atoms): 88 to 206 s each on 16 vCPUs (AMD EPYC).", "r²SCAN relaxation of the superlattice (120 atoms): 533 s on 16 vCPUs (Intel Xeon)."]}